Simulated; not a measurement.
{"series": "Capture at the (+1/0) level of v_O in β-Ga₂O₃, alone and with a neighbouring defect", "what_changes": "the neighbour", "about": "These values are gathered from the members' own records, and the series may have further members that aren't given here. A pair of members is compared in the methods that have both. The methods disagree on it if two put it in opposite orders, each by more than any stated margin, and it's otherwise too close to tell if one is within that margin. Signs are counted likewise. A percentage is null where the mean size is within the margin. Agreement between methods doesn't show that they're right.", "quantities": [{"quantity": "the level above the valence band, in eV", "methods_and_checks": ["DFT, in supercells of 120 to 224 sites, with the screened hybrid HSE06, r²SCAN with 1/ε∞ of exact exchange (DD-r²SCAN), the middle-range hybrid HISS and plain r²SCAN. Each has its own band edges and its own curves, along the line between the two charges' minima. A small v is a vacancy. HSE06's levels passed their lab check, missing 55 measured ones, mostly in Si, Ge and GaN, by 0.13 eV on average (10% of the gap), while HISS's and r²SCAN's failed it. HSE06's differences within a host missed by 0.14 eV, nearly their own mean size, its only three in oxides were about 0.4 eV too shallow, and no gate oxide or silicon nitride was checked."], "members": [{"member": "v_Ga–v_O", "note": "It lies on site 1 of Ga's 2 kinds (4 O at a mean 1.84 Å in the crystal) and site 1 of O's 3 kinds (3 Ga at a mean 1.91 Å in the crystal). +1 is never the stable charge. Its own record has further notes.", "HSE06": 0.94, "DD-r²SCAN": 1.65, "HISS": 1.45, "r²SCAN": 0.22}, {"member": "Li_Ga–v_O", "note": "It lies on site 1 of Ga's 2 kinds (4 O at a mean 1.84 Å in the crystal) and site 1 of O's 3 kinds (3 Ga at a mean 1.91 Å in the crystal). Its own record has further notes.", "HSE06": 0.97, "DD-r²SCAN": 1.77, "HISS": 1.59, "r²SCAN": 0.24}, {"member": "N_O–v_O", "note": "It lies on site 1 of O's 3 kinds (3 Ga at a mean 1.91 Å in the crystal) and site 2 of O's 3 kinds (4 Ga at a mean 2.01 Å in the crystal). 0 is never the stable charge. Its own record has further notes.", "HSE06": 3.5, "DD-r²SCAN": 4.18, "HISS": 4.2, "r²SCAN": 2.51}, {"member": "Mg_Ga–v_O", "note": "It lies on site 1 of O's 3 kinds (3 Ga at a mean 1.91 Å in the crystal) and site 2 of Ga's 2 kinds (6 O at a mean 2.00 Å in the crystal). 0 is never the stable charge. Its own record has further notes.", "HSE06": 3.44, "DD-r²SCAN": 4.13, "HISS": 4.15, "r²SCAN": 2.45}, {"member": "Ca_Ga–v_O", "note": "It lies on site 1 of O's 3 kinds (3 Ga at a mean 1.91 Å in the crystal) and site 2 of Ga's 2 kinds (6 O at a mean 2.00 Å in the crystal). 0 is never the stable charge. Its own record has further notes.", "HSE06": 3.49, "DD-r²SCAN": 4.13, "HISS": 4.13, "r²SCAN": 2.55}, {"member": "Ti_Ga–v_O", "note": "It lies on site 2 of Ga's 2 kinds (6 O at a mean 2.00 Å in the crystal) and site 3 of O's 3 kinds (3 Ga at a mean 1.87 Å in the crystal). Its own record has further notes.", "HSE06": 3.32, "DD-r²SCAN": 3.79, "HISS": 3.55, "r²SCAN": 2.76}, {"member": "Zr_Ga–v_O", "note": "It lies on site 2 of Ga's 2 kinds (6 O at a mean 2.00 Å in the crystal) and site 3 of O's 3 kinds (3 Ga at a mean 1.87 Å in the crystal). Its own record has further notes. It's outside the gap in r²SCAN.", "HSE06": 4.09, "DD-r²SCAN": 4.79, "HISS": 4.81, "r²SCAN": 3.12}], "agreement": {"margin": 0.03, "all methods": {"on_each_member's_sign": {"agree": 7, "disagree": 0}, "on_each_pair's_order": {"agree": 15, "disagree": 4, "too_close_to_tell": 2}}, "DD-r²SCAN against HSE06": {"on_each_member's_sign": {"agree": 7, "disagree": 0}, "on_each_pair's_order": {"agree": 18, "disagree": 0, "too_close_to_tell": 3}, "mean_difference": 0.67, "mean_absolute_difference_as_percent_of_the_mean_size": 23.7, "mean_absolute_difference_in_changes_between_members_as_percent_of_their_mean_size": 7.8}, "HISS against HSE06": {"on_each_member's_sign": {"agree": 7, "disagree": 0}, "on_each_pair's_order": {"agree": 18, "disagree": 0, "too_close_to_tell": 3}, "mean_difference": 0.59, "mean_absolute_difference_as_percent_of_the_mean_size": 20.9, "mean_absolute_difference_in_changes_between_members_as_percent_of_their_mean_size": 13.3}, "r²SCAN against HSE06": {"on_each_member's_sign": {"agree": 7, "disagree": 0}, "on_each_pair's_order": {"agree": 16, "disagree": 3, "too_close_to_tell": 2}, "mean_difference": -0.843, "mean_absolute_difference_as_percent_of_the_mean_size": 29.9, "mean_absolute_difference_in_changes_between_members_as_percent_of_their_mean_size": 14.1}}}, {"quantity": "the mean of the two charges' relaxation energies, in eV", "methods_and_checks": ["DFT, in supercells of 120 to 224 sites, with the screened hybrid HSE06, r²SCAN with 1/ε∞ of exact exchange (DD-r²SCAN), the middle-range hybrid HISS and plain r²SCAN. Each has its own band edges and its own curves, along the line between the two charges' minima. A small v is a vacancy. These missed their lab check: 20 in HSE06, mostly in GaN, were too large by 0.17 eV on average (53% of their mean), as an offset and not a factor, though changes within a host were good to 28%."], "members": [{"member": "v_Ga–v_O", "note": "It lies on site 1 of Ga's 2 kinds (4 O at a mean 1.84 Å in the crystal) and site 1 of O's 3 kinds (3 Ga at a mean 1.91 Å in the crystal). +1 is never the stable charge. Its own record has further notes. r²SCAN's rests on an extended curve.", "HSE06": 1.26, "DD-r²SCAN": 1.41, "HISS": 1.49}, {"member": "Li_Ga–v_O", "note": "It lies on site 1 of Ga's 2 kinds (4 O at a mean 1.84 Å in the crystal) and site 1 of O's 3 kinds (3 Ga at a mean 1.91 Å in the crystal). Its own record has further notes. r²SCAN's rests on an extended curve.", "HSE06": 1.21, "DD-r²SCAN": 1.38, "HISS": 1.45, "r²SCAN": 0.93}, {"member": "N_O–v_O", "note": "It lies on site 1 of O's 3 kinds (3 Ga at a mean 1.91 Å in the crystal) and site 2 of O's 3 kinds (4 Ga at a mean 2.01 Å in the crystal). 0 is never the stable charge. Its own record has further notes. HSE06's, DD-r²SCAN's, HISS's and r²SCAN's rest on an extended curve."}, {"member": "Mg_Ga–v_O", "note": "It lies on site 1 of O's 3 kinds (3 Ga at a mean 1.91 Å in the crystal) and site 2 of Ga's 2 kinds (6 O at a mean 2.00 Å in the crystal). 0 is never the stable charge. Its own record has further notes. HSE06's, DD-r²SCAN's, HISS's and r²SCAN's rest on an extended curve."}, {"member": "Ca_Ga–v_O", "note": "It lies on site 1 of O's 3 kinds (3 Ga at a mean 1.91 Å in the crystal) and site 2 of Ga's 2 kinds (6 O at a mean 2.00 Å in the crystal). 0 is never the stable charge. Its own record has further notes. HSE06's, DD-r²SCAN's, HISS's and r²SCAN's rest on an extended curve."}, {"member": "Ti_Ga–v_O", "note": "It lies on site 2 of Ga's 2 kinds (6 O at a mean 2.00 Å in the crystal) and site 3 of O's 3 kinds (3 Ga at a mean 1.87 Å in the crystal). Its own record has further notes. r²SCAN's rests on an extended curve.", "HSE06": 1.12, "DD-r²SCAN": 1.18, "HISS": 1.23, "r²SCAN": 1.02}, {"member": "Zr_Ga–v_O", "note": "It lies on site 2 of Ga's 2 kinds (6 O at a mean 2.00 Å in the crystal) and site 3 of O's 3 kinds (3 Ga at a mean 1.87 Å in the crystal). Its own record has further notes. HSE06's, DD-r²SCAN's, HISS's and r²SCAN's rest on an extended curve.", "HSE06": 1.29, "DD-r²SCAN": 1.37, "HISS": 1.38, "r²SCAN": 1.22}]}, {"quantity": "the classical barrier to capturing an electron, in eV, where the level is in the gap and the curves give one under 2.5", "methods_and_checks": ["DFT, in supercells of 120 to 224 sites, with the screened hybrid HSE06, r²SCAN with 1/ε∞ of exact exchange (DD-r²SCAN), the middle-range hybrid HISS and plain r²SCAN. Each has its own band edges and its own curves, along the line between the two charges' minima. A small v is a vacancy. These missed their lab check: half of 16 in HSE06 were 0.12 to 2.3 eV where the measured activation energy is under 0.09, so a high one doesn't show that the real capture is slow."], "members": [{"member": "v_Ga–v_O", "note": "It lies on site 1 of Ga's 2 kinds (4 O at a mean 1.84 Å in the crystal) and site 1 of O's 3 kinds (3 Ga at a mean 1.91 Å in the crystal). +1 is never the stable charge. Its own record has further notes. HSE06's, DD-r²SCAN's, HISS's and r²SCAN's rest on an extended curve."}, {"member": "Li_Ga–v_O", "note": "It lies on site 1 of Ga's 2 kinds (4 O at a mean 1.84 Å in the crystal) and site 1 of O's 3 kinds (3 Ga at a mean 1.91 Å in the crystal). Its own record has further notes."}, {"member": "N_O–v_O", "note": "It lies on site 1 of O's 3 kinds (3 Ga at a mean 1.91 Å in the crystal) and site 2 of O's 3 kinds (4 Ga at a mean 2.01 Å in the crystal). 0 is never the stable charge. Its own record has further notes. HSE06's, DD-r²SCAN's, HISS's and r²SCAN's rest on an extended curve."}, {"member": "Mg_Ga–v_O", "note": "It lies on site 1 of O's 3 kinds (3 Ga at a mean 1.91 Å in the crystal) and site 2 of Ga's 2 kinds (6 O at a mean 2.00 Å in the crystal). 0 is never the stable charge. Its own record has further notes. HSE06's, DD-r²SCAN's, HISS's and r²SCAN's rest on an extended curve."}, {"member": "Ca_Ga–v_O", "note": "It lies on site 1 of O's 3 kinds (3 Ga at a mean 1.91 Å in the crystal) and site 2 of Ga's 2 kinds (6 O at a mean 2.00 Å in the crystal). 0 is never the stable charge. Its own record has further notes. HSE06's, DD-r²SCAN's, HISS's and r²SCAN's rest on an extended curve."}, {"member": "Ti_Ga–v_O", "note": "It lies on site 2 of Ga's 2 kinds (6 O at a mean 2.00 Å in the crystal) and site 3 of O's 3 kinds (3 Ga at a mean 1.87 Å in the crystal). Its own record has further notes. DD-r²SCAN's, HISS's and r²SCAN's rest on an extended curve.", "HSE06": 0.01, "DD-r²SCAN": 0.05, "HISS": 0.06}, {"member": "Zr_Ga–v_O", "note": "It lies on site 2 of Ga's 2 kinds (6 O at a mean 2.00 Å in the crystal) and site 3 of O's 3 kinds (3 Ga at a mean 1.87 Å in the crystal). Its own record has further notes.", "DD-r²SCAN": 0.08}]}, {"quantity": "the classical barrier to capturing a hole, in eV, where the level is in the gap and the curves give one under 2.5", "methods_and_checks": ["DFT, in supercells of 120 to 224 sites, with the screened hybrid HSE06, r²SCAN with 1/ε∞ of exact exchange (DD-r²SCAN), the middle-range hybrid HISS and plain r²SCAN. Each has its own band edges and its own curves, along the line between the two charges' minima. A small v is a vacancy. These missed their lab check: half of 16 in HSE06 were 0.12 to 2.3 eV where the measured activation energy is under 0.09, so a high one doesn't show that the real capture is slow."], "members": [{"member": "v_Ga–v_O", "note": "It lies on site 1 of Ga's 2 kinds (4 O at a mean 1.84 Å in the crystal) and site 1 of O's 3 kinds (3 Ga at a mean 1.91 Å in the crystal). +1 is never the stable charge. Its own record has further notes. HSE06's, DD-r²SCAN's, HISS's and r²SCAN's rest on an extended curve.", "HSE06": 0.01, "DD-r²SCAN": 0.03, "HISS": 0.0}, {"member": "Li_Ga–v_O", "note": "It lies on site 1 of Ga's 2 kinds (4 O at a mean 1.84 Å in the crystal) and site 1 of O's 3 kinds (3 Ga at a mean 1.91 Å in the crystal). Its own record has further notes. HSE06's, DD-r²SCAN's, HISS's and r²SCAN's rest on an extended curve.", "HSE06": 0.01, "DD-r²SCAN": 0.05, "HISS": 0.01, "r²SCAN": 0.09}, {"member": "N_O–v_O", "note": "It lies on site 1 of O's 3 kinds (3 Ga at a mean 1.91 Å in the crystal) and site 2 of O's 3 kinds (4 Ga at a mean 2.01 Å in the crystal). 0 is never the stable charge. Its own record has further notes."}, {"member": "Mg_Ga–v_O", "note": "It lies on site 1 of O's 3 kinds (3 Ga at a mean 1.91 Å in the crystal) and site 2 of Ga's 2 kinds (6 O at a mean 2.00 Å in the crystal). 0 is never the stable charge. Its own record has further notes."}, {"member": "Ca_Ga–v_O", "note": "It lies on site 1 of O's 3 kinds (3 Ga at a mean 1.91 Å in the crystal) and site 2 of Ga's 2 kinds (6 O at a mean 2.00 Å in the crystal). 0 is never the stable charge. Its own record has further notes."}, {"member": "Ti_Ga–v_O", "note": "It lies on site 2 of Ga's 2 kinds (6 O at a mean 2.00 Å in the crystal) and site 3 of O's 3 kinds (3 Ga at a mean 1.87 Å in the crystal). Its own record has further notes."}, {"member": "Zr_Ga–v_O", "note": "It lies on site 2 of Ga's 2 kinds (6 O at a mean 2.00 Å in the crystal) and site 3 of O's 3 kinds (3 Ga at a mean 1.87 Å in the crystal). Its own record has further notes. HSE06's is over 2.5."}]}]}